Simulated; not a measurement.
{"subject": "A step of wet etching: the Mo–O bond of MoO₂(OH)–OMoO₂OH, attacked in water by H₃O⁺ (hydrolysis), with 1 further water molecule", "context": "The cluster is a free molecule that stands for one site of MoO₃, as on the metal in an oxidising bath, with no lattice to hold it. A metal starts with at most four neighbours here, fewer than it has in many solids, and so may react far more easily than its film. Its levels include its uptake of water, which is taken to be fast, so they aren't like for like with a nonmetal's. It can take up only the case's own few waters, which it shares with any second metal, so it may still have too few. The etchant is met in acid baths. Clusters and etchants are crossed systematically, so this needn't be a workable etch, and one step's rate isn't a film's etch rate.", "cluster_smiles": "[O]=[Mo](=[O])([OH])[O:2][Mo:1](=[O])(=[O])[OH]", "etchant_smiles": "[OH3+:3]", "numbered_atoms": "1 is the centre, 2 leaves it, and 3 or an atom like it attacks. Protons on N, O, S and halogens are free to move, so the names are of the starting forms.", "total_charge": 1, "method": {"search": "A learned potential (OrbMol-v2), with a correction for the solvent that we fitted to DFT, searched at random for the complexes, intermediates and saddles, with protons passing directly or by way of the other molecules. It kept only paths on which the named etchant breaks the named bond, though a water may bind the centre too, and which leave the cluster's other bonds whole. So an attack by another of the molecules, on another bond or on a capping group may be faster. It also left out structures with a further bridge to a metal, which can be much lower. Most of that search ran on a quicker network that we taught to copy the potential, which then refined the lowest. A second search tried more of the waters on each metal, and other ways of sharing them and their protons, at the minima and saddles of the likelier paths, and a third did so again at those that then seemed to decide the barrier. DFT converged those that seemed clearly lower, and ωB97M-V chose among them. B3LYP-D4 binds each of a metal's ligands about 10 kJ/mol more weakly than ωB97M-V. That, and its liking for H₃O⁺, were then allowed for in choosing those forms, the paths and the side wells. All structures are closed shells, so no path by way of radicals, or of the solid's own electrons and holes, was searched.", "structures_and_vibrations": "B3LYP-D4 in PySCF, in a C-PCM continuum of water with SMD's radii (but at least 2 Å for metals), then converged the lowest candidates, followed each saddle downhill to both its ends by relaxations in short steps, and gave the vibrations, by differences of its forces. Its basis is def2-SVP on H to F, and def2-TZVP on heavier atoms without the main groups' f functions, with diffuse functions on N, chalcogens and halogens. Every structure, vibration and energy here is from DFT or beyond. ", "energies": "Final energies are single points by PySCF, in the def2-TZVPD basis with density fitting, in SMD's continuum of water at 25 °C, with SMD18's radii for Br and I and at least 2 Å for each metal. Elements past Kr have def2's scalar-relativistic core potentials, and there is no other relativity, no spin–orbit coupling and no counterpoise correction. The second continuum is C-PCM, with 1.2 times the van der Waals radii (1.32 Å for H, and at least 2.4 Å for metals) and no surface tensions. The values in a vacuum are on the same structures. There most ions with two or more negative charges don't bind their last electrons, which only the basis holds in. CCSD(T) is a composite estimate of its basis limit in a vacuum, with ωB97M-V's solvation energy added: Hartree–Fock in quadruple zeta, MP2's correlation extrapolated from triple and quadruple zeta (both by PySCF), and Psi4's DLPNO-CCSD(T) less its local MP2 in triple zeta, with its normal cut-offs, but for a tight one on pairs and looser ones on triples. The bases are jun-cc-pV(n+d)Z for H, B to F and Al to Cl, cc-pwCVnZ for the d block, and aug-cc-pwCVnZ less its highest diffuse shell for the heavier p block, with core potentials from Cu on. The d block's outer cores and the heavier p block's d shells are correlated, and other cores are frozen. On 14 small reactions of ours, the local approximation was 0.014 eV (0.6% of their mean size) from canonical CCSD(T) on average, and at most 0.04 eV (3%), and bound every complex a little too weakly.", "charges_and_bond_orders": "Charges, Wiberg's bond orders (both in intrinsic atomic orbitals) and frontier levels are ωB97M-V's in SMD. Atoms are numbered by their lines in that point's own structure, and angles are in degrees.", "free_energies": "A free energy adds to each method's energy the zero-point and thermal terms of a rigid rotor and harmonic oscillator, with Grimme's free-rotor entropy for soft modes, at 1 mol/L. Each state is the lowest arrangement that was found for it, with no symmetry number or entropy of conformers, so values are for one bond. Changes of conformer and of hydrogen bonds, the moves of protons away from an intermediate's centre or within the reactants' and products' complexes, and a metal's uptake of water are all taken to be fast.", "barriers_and_rates": "The barrier is the largest rise in free energy along the path, from the separate reactants, their complex, or any intermediate that is reached before that rise's top. B3LYP-D4, with estimated thermal terms, judges which minima off the path are so reached. But where such a minimum seemed deep enough to raise the barrier, and its way in lay within about 30 kJ/mol of that top, ωB97M-V at 25 °C settles it for all methods. Every method's barrier is along the path that is lowest by ωB97M-V, which needn't be its own lowest. Rates are Eyring's, with no tunnelling or recrossing. The continuum is that of pure water at 25 °C at every temperature, which is a rough stand-in for a hot or concentrated bath, and its own entropy is counted in the energy. Bringing molecules together costs a gas's entropy here, so a barrier from the separate reactants probably grows too fast with temperature, by roughly 15 kJ/mol in 100 K, and these rates give no reliable activation energy."}, "known_errors": "These calculations missed their check against measurements, in every method. On 31 measured rates of molecules in water, ωB97M-V's barriers are 13 kJ/mol (17%) off on average, which is over a hundredfold in rate. It orders 49 of 53 clearly different pairs of molecules' rates rightly, but its differences are about as far off as the measured ones are large. Against 19 etch rates of Si, Ge and their compounds, each taken as one site's barrier, it's 27 kJ/mol (30%) off, and orders only 16 of 21 clear pairs rightly, so it doesn't predict selectivities. Its 22 activation energies are 30 kJ/mol (51%) too low on average. No molecule tested an oxidation, fluoride's attack on Si, or any bond of Si or Ge but Si–O, and nothing tested HfO₂, ZrO₂, a low-k film or any III–V compound but AlN. For metals, ωB97M-V's barriers are 15 kJ/mol (29%) too low on average for eight exchanges on dissolved Al and Ga. Against nine etch rates of metals' oxides they are 44 (54%) too low, and order only 8 of 14 clear pairs rightly. The continuum alone hydrates a small ion too weakly, so with few waters the separate reactants lie too high, by tens of kJ/mol where there are none, and the levels above them are too low. The barrier can still be much higher, with so little water to carry a proton or hydrate the group that leaves. Water's own path also runs in such a bath, so a barrier above water's doesn't mean that this etchant slows the step. In our own tests, three new searches in place of the one, with an earlier and less thorough way of following them up, moved 102 barriers by 4 kJ/mol (6%) on average, 13 of them by over 10, and by at most 26. Converging and vibrating the structures again in a triple-zeta basis on every atom moved 21 smaller cases' barriers by 1.2 kJ/mol (1.4%) on average, and by at most 4. The forces leave out the grid's response. Adding it, on a finer grid, moved 34 structures' free energies by 0.3 kJ/mol on average (0.4% of a typical barrier), and by at most 3.", "separate_reactants": {"about": "The zero of every level is the cluster alone at 1 mol/L, and the etchant together with its waters at 1 mol/L, each in the continuum. Its metal has taken up no more water there, so the other levels include any that it then binds.", "cluster": {"centre": "Mo6", "centre's_charge": 1.97, "centre's_neighbours": [{"atoms": "Mo6–O5", "group": "O(Mo), which leaves", "length_ang": 1.88, "bond_order": 0.76, "charge": -0.8, "hydrogen_bonds_accepted": 0}, {"atoms": "Mo6–O7", "group": "O", "length_ang": 1.697, "bond_order": 1.72, "charge": -0.62, "hydrogen_bonds_accepted": 0, "angle_from_the_leaving_atom": 110}, {"atoms": "Mo6–O8", "group": "O", "length_ang": 1.695, "bond_order": 1.73, "charge": -0.61, "hydrogen_bonds_accepted": 0, "angle_from_the_leaving_atom": 108}, {"atoms": "Mo6–O9", "group": "OH", "length_ang": 1.867, "bond_order": 0.87, "charge": -0.77, "hydrogen_bonds_accepted": 0, "angle_from_the_leaving_atom": 111}], "highest_filled_eV": -11.493, "lowest_empty_eV": -0.696, "imaginary_modes_counted_as_real_per_cm": ["28i"]}, "etchant_with_its_waters": {"molecules": "H₃O⁺ + H₂O", "highest_filled_eV": -13.067}}, "mechanism": "hydrolysis, in which the metal's uptake of water isn't counted as a step of its own", "lowest_path_found": [{"point": "the reactants' complex", "molecules": "Mo₂H₇O₉⁺", "free_energy_at_25_C_kJ_per_mol": {"ωB97M-V": 10.3, "PBE0-D3(BJ)": 27.1, "r²SCAN-D4": 20.9, "LC-ωPBE-D3(BJ)": 14.7, "ωB97M-V in C-PCM": 9.7}, "energy_without_thermal_terms_by_ωB97M-V_kJ_per_mol": -59.4, "centre": "Mo6", "centre's_charge": 1.9, "centre's_neighbours": [{"atoms": "Mo6–O5", "group": "O(Mo), which leaves", "length_ang": 1.895, "bond_order": 0.76, "charge": -0.76, "hydrogen_bonds_accepted": 0}, {"atoms": "Mo6–O4", "group": "OH₂", "length_ang": 2.283, "bond_order": 0.22, "charge": -0.72, "hydrogen_bonds_accepted": 0, "angle_from_the_leaving_atom": 83}, {"atoms": "Mo6–O7", "group": "O", "length_ang": 1.69, "bond_order": 1.83, "charge": -0.52, "hydrogen_bonds_accepted": 0, "angle_from_the_leaving_atom": 104}, {"atoms": "Mo6–O8", "group": "O", "length_ang": 1.69, "bond_order": 1.83, "charge": -0.53, "hydrogen_bonds_accepted": 0, "angle_from_the_leaving_atom": 103}, {"atoms": "Mo6–O9", "group": "OH₂", "length_ang": 2.298, "bond_order": 0.2, "charge": -0.73, "hydrogen_bonds_accepted": 0, "angle_from_the_leaving_atom": 88}, {"atoms": "Mo6–O11", "group": "OH₂", "length_ang": 2.165, "bond_order": 0.32, "charge": -0.68, "hydrogen_bonds_accepted": 0, "angle_from_the_leaving_atom": 155}]}, {"point": "saddle 1", "what": "Between the two ends of its descents, Mo6–O5 breaks and H14 moves from O11 to O10.", "unstable_mode_per_cm": "510i", "that_mode_mostly_changes": ["O10–H14", "O11–H14"], "free_energy_at_25_C_kJ_per_mol": {"ωB97M-V": 52.8, "PBE0-D3(BJ)": 56.1, "r²SCAN-D4": 52.4, "LC-ωPBE-D3(BJ)": 52.9, "ωB97M-V in C-PCM": 52.5}, "energy_without_thermal_terms_by_ωB97M-V_kJ_per_mol": -1.2, "note": "By ωB97M-V, with the thermal terms, it lies under a neighbouring minimum, and so is no barrier from that side.", "centre": "Mo6", "centre's_charge": 1.93, "centre's_neighbours": [{"atoms": "Mo6–O5", "group": "O(Mo), which leaves", "length_ang": 2.282, "bond_order": 0.21, "charge": -0.69, "hydrogen_bonds_accepted": 0}, {"atoms": "Mo6–O7", "group": "O", "length_ang": 1.691, "bond_order": 1.76, "charge": -0.58, "hydrogen_bonds_accepted": 0, "angle_from_the_leaving_atom": 91}, {"atoms": "Mo6–O8", "group": "O", "length_ang": 1.693, "bond_order": 1.81, "charge": -0.55, "hydrogen_bonds_accepted": 0, "angle_from_the_leaving_atom": 162}, {"atoms": "Mo6–O9", "group": "OH", "length_ang": 1.888, "bond_order": 0.84, "charge": -0.78, "hydrogen_bonds_accepted": 0, "angle_from_the_leaving_atom": 79}, {"atoms": "Mo6–O11", "group": "OH₂", "length_ang": 2.009, "bond_order": 0.51, "charge": -0.74, "hydrogen_bonds_accepted": 0, "angle_from_the_leaving_atom": 75}], "other_changing_bonds": [{"atoms": "O10–H14", "length_ang": 1.23, "bond_order": 0.39}, {"atoms": "O11–H14", "length_ang": 1.184, "bond_order": 0.44}]}, {"point": "the products' complex", "molecules": "2 MoH₂O₄ + H₃O⁺", "free_energy_at_25_C_kJ_per_mol": {"ωB97M-V": 54.1, "PBE0-D3(BJ)": 47.3, "r²SCAN-D4": 52.8, "LC-ωPBE-D3(BJ)": 53.5, "ωB97M-V in C-PCM": 72.1}, "energy_without_thermal_terms_by_ωB97M-V_kJ_per_mol": -10.6, "centre": "Mo6", "centre's_charge": 1.99, "centre's_neighbours": [{"atoms": "Mo6–O5", "group": "OH(Mo), which leaves", "length_ang": 4.623, "bond_order": 0, "charge": -0.76, "hydrogen_bonds_accepted": 1}, {"atoms": "Mo6–O7", "group": "O", "length_ang": 1.71, "bond_order": 1.62, "charge": -0.63, "hydrogen_bonds_accepted": 1}, {"atoms": "Mo6–O8", "group": "O", "length_ang": 1.689, "bond_order": 1.78, "charge": -0.58, "hydrogen_bonds_accepted": 0}, {"atoms": "Mo6–O9", "group": "OH", "length_ang": 1.849, "bond_order": 0.94, "charge": -0.75, "hydrogen_bonds_accepted": 0}, {"atoms": "Mo6–O10", "group": "OH", "length_ang": 1.902, "bond_order": 0.74, "charge": -0.76, "hydrogen_bonds_accepted": 1}]}], "barrier": {"at_25_C_kJ_per_mol": {"ωB97M-V": 54.1, "PBE0-D3(BJ)": 56.1, "r²SCAN-D4": 52.8, "LC-ωPBE-D3(BJ)": 53.5, "ωB97M-V in C-PCM": 72.1}, "range_over_the_methods_kJ_per_mol": 19.3, "that_range_as_percent_of_ωB97M-V's_barrier": 36, "by_ωB97M-V_it_runs": "from the separate reactants to the products' complex", "its_parts_by_ωB97M-V_kJ_per_mol": {"energy_in_a_vacuum": -34.3, "the_continuum": 23.7, "zero_point_energy": 15.3, "thermal_enthalpy": -2.6, "minus_T_times_entropy": 51.9}, "the_same_rise_by_the_structures'_B3LYP-D4_kJ_per_mol": 45.4}, "rates": [{"celsius": 25, "barrier_by_ωB97M-V_kJ_per_mol": 54.1, "log10_of_the_rate_per_second_with_1_mol_per_L_of_etchant": {"ωB97M-V": 3.3, "PBE0-D3(BJ)": 3.0, "r²SCAN-D4": 3.5, "LC-ωPBE-D3(BJ)": 3.4, "ωB97M-V in C-PCM": 0.2}}, {"celsius": 80, "barrier_by_ωB97M-V_kJ_per_mol": 63.9, "log10_of_the_rate_per_second_with_1_mol_per_L_of_etchant": {"ωB97M-V": 3.4, "PBE0-D3(BJ)": 3.2, "r²SCAN-D4": 3.6, "LC-ωPBE-D3(BJ)": 3.5, "ωB97M-V in C-PCM": 0.7}}, {"celsius": 160, "barrier_by_ωB97M-V_kJ_per_mol": 78.1, "log10_of_the_rate_per_second_with_1_mol_per_L_of_etchant": {"ωB97M-V": 3.5, "PBE0-D3(BJ)": 3.4, "r²SCAN-D4": 3.7, "LC-ωPBE-D3(BJ)": 3.6, "ωB97M-V in C-PCM": 1.4}}], "net_reaction": {"about": "That bond's reaction with the neutral reagent, between separate molecules in the continuum with no explicit water, each at 1 mol/L but for water, which is pure. Against eight measured equilibria, ωB97M-V's net reactions are 28 kJ/mol (109%) too favourable for the four in which HF replaces a borate's OH, and 6 (47%) off on average for the rest.", "smiles": "O + [O]=[Mo](=[O])([OH])[O][Mo](=[O])(=[O])[OH] >> [O]=[Mo](=[O])([OH])[OH] + [O]=[Mo](=[O])([OH])[OH]", "free_energy_at_25_C_kJ_per_mol": {"ωB97M-V": 1.7, "PBE0-D3(BJ)": 5.8, "r²SCAN-D4": 2.4, "LC-ωPBE-D3(BJ)": 6.6, "CCSD(T)": 15.6, "ωB97M-V in C-PCM": -2.0}, "energy_without_thermal_terms_by_ωB97M-V_kJ_per_mol": 19.5}, "starts_in_the_search": 10693, "doubts": ["Some of these results are doubtful; see the notes after them."], "series": ["MO₂(OH)–OMO₂OH, in which what changes is the element M", "MoO₂(OH)–OMoO₂OH with each etchant"], "structures_ang": {"the separate cluster": ["O 0.013 0.832 -2.370", "Mo 0.244 -0.690 -1.662", "O 1.974 -1.318 -1.981", "O -0.847 -1.778 -2.377", "O -0.124 -0.597 0.179", "Mo -0.273 0.577 1.640", "O 0.750 1.913 1.423", "O 0.221 -0.248 3.037", "O -2.016 1.222 1.820", "H 2.702 -0.685 -2.125", "H -2.645 0.774 2.417"], "the reactants' complex": ["O 3.969 -0.438 -0.120", "Mo 2.337 -0.890 -0.206", "O 1.832 -0.814 -1.834", "O -0.255 1.245 -1.388", "O 1.311 0.344 0.747", "Mo -0.454 1.021 0.875", "O -0.228 2.679 1.112", "O -0.960 0.445 2.381", "O -1.182 -0.983 0.020", "O 2.077 -2.633 0.409", "O -2.464 1.413 0.172", "H 0.307 0.587 -1.844", "H -1.119 -1.736 0.632", "H 2.716 -3.047 1.020", "H -1.074 1.319 -1.905", "H -0.809 -1.285 -0.826", "H -3.060 0.643 0.135", "H -2.945 2.132 0.619"], "saddle 1": ["O -2.436 -0.303 2.304", "Mo -1.708 -0.404 0.796", "O -2.219 1.036 -0.289", "O -2.115 -2.010 -0.024", "O 0.010 -0.288 0.995", "Mo 1.898 -0.944 -0.107", "O 0.982 -1.613 -1.360", "O 3.517 -1.089 -0.583", "O 1.943 -2.096 1.388", "O 0.034 2.409 -1.010", "O 1.877 1.061 -0.227", "H -2.784 -2.626 0.333", "H 1.092 -2.344 1.793", "H 0.957 1.703 -0.608", "H -3.009 1.572 -0.079", "H -0.830 1.966 -0.814", "H 0.088 2.489 -1.978", "H 2.702 1.478 -0.530"], "the products' complex": ["O 1.407 0.762 1.753", "Mo 0.036 -0.064 2.350", "O 0.012 0.036 4.037", "O 0.119 -1.852 1.885", "O -1.503 0.759 1.595", "Mo 1.286 -0.904 -1.695", "O 1.125 -2.215 -0.611", "O 2.225 -1.398 -3.010", "O 2.142 0.508 -0.864", "O -0.449 -0.364 -2.257", "O -1.720 1.410 -0.870", "H 0.486 -2.075 0.986", "H 1.948 0.665 0.100", "H -0.651 -0.284 -3.208", "H -2.319 0.863 2.120", "H -1.222 0.712 -1.424", "H -1.289 2.274 -1.011", "H -1.633 1.167 0.123"]}, "notes_on_the_results": {"doubts": ["The highest point of the climb is the products' complex, and no saddle, so the barrier is only a rough one."]}, "run_times": ["search by a learned potential (OrbMol-v2) plus a model of solvation, 5 runs (7 to 18 atoms): 55 to 713 s each on 16 vCPUs (AMD EPYC).", "convergence of saddles, with the descents to their ends, by B3LYP-D4 in C-PCM water, in PySCF, 2 runs (18 atoms): 363 to 913 s each on 8 vCPUs (AMD EPYC).", "relaxation of the lowest candidates by B3LYP-D4 in C-PCM water, in PySCF, 4 runs (11 to 18 atoms): 281 to 548 s each on 8 vCPUs (AMD EPYC, Intel Xeon).", "vibrations by B3LYP-D4 in C-PCM water, in PySCF, 4 runs (11 to 18 atoms): 165 to 624 s each on 16 vCPUs (AMD EPYC, Intel Xeon).", "def2-TZVPD single points in PySCF, in four functionals in SMD water, and in ωB97M-V also in C-PCM and a vacuum, 9 runs (3 to 18 atoms): 18 to 1,338 s each on 4 vCPUs (AMD EPYC, Intel Xeon).", "search by a learned potential (OrbMol-v2) plus a model of solvation, 3 runs (3 to 7 atoms): 10 to 157 s each on 4 vCPUs (AMD EPYC).", "relaxation of the lowest candidates by B3LYP-D4 in C-PCM water, in PySCF, 3 runs (3 to 7 atoms): 15 to 100 s each on 4 vCPUs (AMD EPYC).", "vibrations by B3LYP-D4 in C-PCM water, in PySCF, 3 runs (3 to 7 atoms): 7 to 68 s each on 4 vCPUs (AMD EPYC)."]}